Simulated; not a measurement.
{"formula": "Ag4TiSe4", "space_group": "I-42m", "property": "Seebeck coefficient against doping and temperature", "of": {"carriers": "electrons"}, "method": {"name": "Boltzmann equation at a constant relaxation time, on r²SCAN's bands with spin–orbit coupling and without rVV10", "program": "The DFT code and BoltzTraP2 26.3.1", "known_error": "In our only tests with gaps over 1 eV in r²SCAN, on three oxides and TiCoSb, whose gaps reach 2.2 eV, it fell short of all 14 measured coefficients, typically by a third."}, "notes": ["Each mass is that of one parabolic band with as many electrons and the same conductivity or Seebeck coefficient. Those are of the electrons alone, and count the undoped crystal's own among them.", "The values without an axis are for grains of all orientations side by side.", "While one sign of carrier conducts, the coefficient depends on how the relaxation time changes with energy, and not on its length. The second set of values has scattering in proportion to the density of states, which in doped crystals missed measurements by more, nearly always falling short, and sometimes had the wrong sign.", "The highest power factor is sought among the dopings of 10¹⁷ to 10²¹ per cm³ that give the coefficient the carriers' own sign, and leave the Fermi level within 0.5 eV of the gap.", "Doping only moves the Fermi level in the static crystal's bands, which is crude at 10²¹ per cm³. Phonon drag and polarons are left out, and whether the crystal can be so doped or so heated isn't calculated.", "The remaining notes are on the crystal's structure and ground state.", "r²SCAN+rVV10 puts Cu's and Ag's filled d levels too high, so such a compound's gap is typically 0.6 to 1.1 eV too narrow, and can close."], "caution": "Some of these results are doubtful; see the notes after them.", "structure": {"cell": {"a": 6.206, "c": 11.346}, "sites": [["Ag", "4c", 0, 0.5, 0], ["Ag", "4e", 0, 0, 0.2792], ["Ti", "2a", 0, 0, 0], ["Se", "8i", 0.226, 0.226, 0.1256]], "relaxed_in": "r²SCAN+rVV10", "starting_structure": "a calculated one, made by putting other elements into a structure from the Materials Project or the Crystallography Open Database and relaxing it with the learned potential PET-OMat"}, "values": {"net_doping_per_cm3": [1e+18, 1e+19, 1e+20, 1e+21], "seebeck_coefficient_microvolt_per_K": {"300 K": [-575, -379, -197, -56], "600 K": [-675, -477, -283, -106], "900 K": [-652, -537, -341, -157]}, "seebeck_coefficient_with_scattering_by_density_of_states_microvolt_per_K": {"300 K": [-502, -305, -125, -14], "600 K": [-603, -405, -212, -44], "900 K": [-596, -468, -272, -87]}, "seebeck_coefficient_by_axis_microvolt_per_K": {"a": {"300 K": [-580, -384, -202, -51], "600 K": [-674, -476, -280, -98], "900 K": [-637, -532, -336, -150]}, "c": {"300 K": [-552, -355, -174, -89], "600 K": [-684, -487, -296, -145], "900 K": [-725, -562, -367, -188]}}, "conductivity_over_relaxation_time_1e18_per_ohm_m_s": {"300 K": [0.016, 0.16, 1.6, 12], "600 K": [0.012, 0.12, 1.1, 8.4], "900 K": [0.0084, 0.078, 0.76, 6.0]}, "conductivity_over_relaxation_time_by_axis_1e18_per_ohm_m_s": {"a": {"300 K": [0.02, 0.2, 2.0, 15], "600 K": [0.015, 0.15, 1.4, 10], "900 K": [0.01, 0.097, 0.94, 7.3]}, "c": {"300 K": [0.0088, 0.087, 0.77, 5.0], "600 K": [0.0059, 0.058, 0.56, 4.4], "900 K": [0.0044, 0.042, 0.41, 3.5]}}, "undoped_seebeck_coefficient_microvolt_per_K": {"600 K": 296, "900 K": 335}, "undoped_seebeck_coefficient_with_scattering_by_density_of_states_microvolt_per_K": {"600 K": 175, "900 K": 281}, "undoped_seebeck_coefficient_by_axis_microvolt_per_K": {"a": {"600 K": 379, "900 K": 379}, "c": {"600 K": -612, "900 K": -52}}, "undoped_conductivity_over_relaxation_time_1e18_per_ohm_m_s": {"600 K": 3.5e-05, "900 K": 0.0038}, "undoped_conductivity_over_relaxation_time_by_axis_1e18_per_ohm_m_s": {"a": {"600 K": 4.8e-05, "900 K": 0.0051}, "c": {"600 K": 8.7e-06, "900 K": 0.0012}}, "undoped_carriers_of_each_sign_per_cm3": {"600 K": 1100000000000000.0, "900 K": 1.5e+17}, "fermi_level_above_the_conduction_band_bottom_eV": {"300 K": [-0.1, -0.04, 0.03, 0.15], "600 K": [-0.28, -0.16, -0.04, 0.12], "900 K": [-0.49, -0.32, -0.14, 0.07]}, "conductivity_mass_in_electron_masses": {"300 K": [1.7, 1.7, 1.8, 2.4], "600 K": [2.4, 2.4, 2.5, 3.4], "900 K": [3.6, 3.6, 3.7, 4.7]}, "seebeck_mass_in_electron_masses": {"300 K": [1.9, 1.9, 2.0, 1.9], "600 K": [2.0, 2.0, 2.1, 1.9], "900 K": [2.2, 2.2, 2.2, 2.2]}, "highest_power_factor_over_relaxation_time_1e10_W_per_m_K2_s": {"300 K": 7.0, "600 K": 12, "900 K": 15}, "doping_at_that_power_factor_per_cm3": {"300 K": 3e+20, "600 K": 4e+20, "900 K": 7e+20}, "seebeck_coefficient_at_that_power_factor_microvolt_per_K": {"300 K": -133, "600 K": -176, "900 K": -186}, "gap_of_these_bands_eV": 1.28}, "ground_state": {"method": "r²SCAN+rVV10", "program": "dft", "energy_above_hull_meV_per_atom": 61, "magnetic_order": "none"}, "notes_on_the_results": {"notes": ["The undoped crystal's own electrons and holes change the coefficient by 10 μV/K or more up to 10¹⁸ per cm³ at 900 K, and the second set's often at heavier doping and lower temperature too. Those values hang on the gap, and on giving electrons and holes the same relaxation time. r²SCAN usually makes a gap too narrow. HSE06 gives these bands a gap of 1.92 eV.", "The bands have a gap of 1.28 eV, against a gap of 1.30 eV without spin–orbit coupling.", "Within 0.3 eV of their bottom, the conduction bands have minima at the zone-boundary point k = (0, 0, 1) (one valley). Here k is in the reciprocal axes of the conventional cell. Valleys with a barrier of under 15 meV between them count as one. Where two bands cross, the interpolation can make the crossing look like a valley.", "The sums count the calculated bands' states within 1.2 eV of the band edges, with BoltzTraP2's limit on the Fermi function's argument (fd._FD_XMAX) set to 60. For the second set, our script finds the mean squared velocity at each energy in bins of 0.005 meV, on up to eight randomly shifted k-meshes.", "BoltzTraP2 interpolated the bands from 115 k-points that symmetry leaves distinct, and misses further points near the edges by about 1 meV. As a check, the sums were repeated with those further points in the interpolation, with other random shifts. That changes the given tables of Seebeck coefficients and conductivities by 2% or less, with a coefficient's size taken as at least 86 μV/K and at most 500.", "The undoped values hang on the gap, and the coefficient above all on the assumption that electrons and holes have the same relaxation time. At 600 K they hold only for a perfect crystal, since a real one's defects can outnumber so few carriers. At 300 K so few carriers cross the gap that they aren't given."]}, "run_times": {"this_property": ["r²SCAN single point, 2 runs (9 atoms): 9 s (75 k-points) and 13 s (200 k-points) on 4 vCPUs (AMD EPYC).", "r²SCAN single point with band energies, 2 runs (9 atoms, 75 k-points): 20 s (bands at 50 k-points) and 21 s (bands at 40 k-points) on 4 vCPUs (AMD EPYC).", "r²SCAN+SOC single point with band energies, 3 runs (9 atoms, 75 k-points): from 12 s (bands at 25 k-points) to 47 s (bands at 103 k-points) on 16 vCPUs, summing to 84 s.", "BoltzTraP2, band interpolation and Boltzmann transport, 2 runs (9 atoms, 20 bands): 47 s (115 irreducible k-points) and 49 s (155 irreducible k-points) on 4 vCPUs (Intel Xeon).", "BoltzTraP2, band interpolation and search for valleys (9 atoms, 20 bands, 115 irreducible k-points): 3 s on 4 vCPUs (AMD EPYC).", "Together these used 33 vCPU-minutes."]}}